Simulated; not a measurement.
{"material": "amorphous C₄₁N₃₀Si₂₉ at 2.181 g/cm³", "family": "covalent amorphous films", "design": {"base": "C", "second": "N", "second_percent": 30, "third": "Si", "third_percent": 29, "fourth": null, "fourth_percent": 0, "packing": 71}, "nominal_atomic_percent": {"C": 41.0, "N": 30.0, "Si": 29.0}, "method": "Learned potentials (NEPs) cooled 6 melts of about 100 atoms (starting temperature 4000 to 4300 K) at 8.9 to 37 K/ps, at the design's density. Of several coolings of each, the amorphous one of lowest energy was annealed by the learned potential PET-MAD. The amorphous ones were 5 from NEP89. r²SCAN+rVV10 then relaxed each glass's atoms at 0 K. Springs hindered gas molecules from forming while it was hot, and where there is Si they also hinder any O from bonding to C or H. The density is an input. So fast a quench leaves far more dangling bonds than a real film has, and the composition may really crystallise or unmix. VASP then calculated the cells in r²SCAN+rVV10 at one k-point, without spin. A cell counts as relaxed if no force is over 0.15 eV/Å. A learned potential proposes how the ions follow a strain or a field, and directions in which it slides are pinned. That can leave one cell's modulus a fifth too high. The moduli are Voigt's averages, an upper bound. Neighbours are counted within 0.4 Å of the sum of their covalent radii but not across four-membered rings, and their means are over the atoms other than hydrogen. The mean bond length averages each kind of bond's median, and leaves out bonds to hydrogen. The formation energy is from the elements' crystals and molecules, whose runs had their own cutoff and k-meshes, with no correction. The electrons' responses are plain r²SCAN's. The spectrum is of independent electrons on a finer mesh, with the empty bands raised by HSE06's shift. The index is at 633 nm, from ε∞ in a finite field, with that spectrum's dispersion. A defect's absorption can pull a cell's index below √ε∞.", "check_against_measurements": {"summary": "Against measurements on deposited films, at their measured densities, this method's mean error, and its root-mean-square error in a change, were: Young's modulus 15% high and 31% (9 cases, and 4 with no value); index 31% high and 76% (10 cases, and 7 with no value); dielectric constant κ 4% low and 23% (13 cases, and 1 with no value). Over amorphous materials of all sorts, they were 1% high and 2% for 50 bond lengths, and 1% high and 13% for 53 coordination numbers. The index did no better than predicting no change. No formation energy or thermal conductivity was compared.", "properties": {"Young's modulus": {"bar": "missed, with an error in a change of 31%, against a bar of 22% and 143% for predicting no change", "least_change_taken_as_resolved": "37%"}, "dielectric constant κ": {"bar": "missed, with an error in a change of 23%, against a bar of 15% and 40% for predicting no change", "least_change_taken_as_resolved": "27%"}, "mean bond length": {"bar": "missed, with an error in a change of 2.7% among films, against a bar of 2% and 22% for predicting no change", "least_change_taken_as_resolved": "4%"}, "mean coordination number": {"bar": "missed, with an error in a change of 13% (15% among films), against a bar of 10% and 69% for predicting no change", "least_change_taken_as_resolved": "17%"}}, "failed": {"refractive index": "an error in a change of 76%, against a bar of 3.5% and 18% for predicting no change"}}, "caution": "Some of these results are doubtful; see the notes after them.", "density_g_per_cm3": {"mean": 2.181, "standard_error": 0.0, "cells": 5}, "youngs_modulus_gpa": {"mean": 147.724, "standard_error": 5.675, "cells": 5}, "mean_coordination": {"mean": 3.16, "standard_error": 0.024, "cells": 5}, "mean_bond_length_angstrom": {"mean": 1.686, "standard_error": 0.003, "cells": 5}, "formation_energy_ev_per_atom": {"mean": -0.113, "standard_error": 0.017, "cells": 5}, "pressure_gpa": {"mean": -3.329, "standard_error": 0.366, "cells": 5}, "reuss_lower_bound_on_youngs_modulus_gpa": 140.194, "neighbours": {"C": {"C": {"number": 1.824, "median_distance_angstrom": 1.412}, "N": {"number": 0.156, "median_distance_angstrom": 1.259}, "Si": {"number": 0.854, "median_distance_angstrom": 1.889}}, "N": {"C": {"number": 0.213, "median_distance_angstrom": 1.259}, "Si": {"number": 2.607, "median_distance_angstrom": 1.751}}, "Si": {"C": {"number": 1.207, "median_distance_angstrom": 1.889}, "N": {"number": 2.697, "median_distance_angstrom": 1.751}, "Si": {"number": 0.069, "median_distance_angstrom": 2.406}}}, "notes_on_the_results": {"remarks": ["1 of the 6 melts ended with crystallites or stacked layers, and is left out.", "Cell 1 gave no response to a field. Its gap in r²SCAN is under 0.25 eV, which is too narrow for a finite field.", "Cell 4 gave no response to a field. Its gap in r²SCAN is under 0.25 eV, which is too narrow for a finite field.", "The cells that count have small voids, as 2% of their volume lies over 2.5 Å from any atom.", "HSE06's highest filled and lowest empty levels at Γ, which may be a defect's, lie 0.57, 1.36, 0.56 eV apart in the cells. It puts the six levels on each side of the gap 0.67 eV further apart, on average, than r²SCAN does."]}, "run_times": ["melt and quenches on learned NEPs in LAMMPS, and an anneal on PET-MAD-S 1.6, 6 runs (100 atoms): 3,626 to 5,332 s each on 4 vCPUs (AMD EPYC).", "r²SCAN+rVV10 relaxation in VASP, 5 runs (100 atoms): 300 to 1,509 s each on 16 vCPUs (AMD EPYC, Intel Xeon).", "r²SCAN response to a field in VASP, with no result, 2 runs: 53 to 62 s each on 16 vCPUs (AMD EPYC, Intel Xeon).", "r²SCAN+rVV10 elastic constants in VASP, 5 runs (100 atoms): 916 to 1,699 s each on 16 vCPUs (AMD EPYC).", "HSE06 levels in VASP, 3 runs (100 atoms): 74 to 474 s each on 16 vCPUs (AMD EPYC, Intel Xeon).", "r²SCAN optical spectrum in VASP, 3 runs (100 atoms): 425 to 655 s each on 16 vCPUs (AMD EPYC).", "r²SCAN response to a field in VASP (100 atoms): 2,071 s on 16 vCPUs (AMD EPYC).", "r²SCAN response to a field in VASP (again, by damped steps, as the Born charges had missed their sum rule) (100 atoms): 4,041 s on 16 vCPUs (Intel Xeon).", "r²SCAN+rVV10 force constants in VASP (100 atoms): 652 s on 16 vCPUs (AMD EPYC)."]}